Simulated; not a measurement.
{"formula": "Zr5Pd3", "space_group": "Pmmm", "property": "orbital make-up of the electronic states", "method": {"name": "r²SCAN, with Löwdin's projections of the states", "program": "our DFT code", "known_error": "In our tests on 61 crystals, our DFT code and VASP agreed within 0.05 eV on a centre and 1 point on a share nine times in ten, but another choice of orbitals often changes a share by 10 to 60% of itself, and typically moves a centre by 0.1 eV, or by 0.3 for an early metal's d and 0.7 for a metal's p."}, "notes": ["Our DFT code projects the states on free atoms' orbitals, made orthogonal by Löwdin's method, and our own script averages over energy, so counts and shares are approximate.", "A shell's centre is the mean energy of the middle 80% of its filled states, over all its element's atoms, and its marks are the means around their 10% and 90% points. Its count includes its share of the bonds, so a formally empty shell has one too.", "Energies are from the Fermi level, and states are counted down to −12 eV, or −17 for Zr 4d. A shell may have gaps between its marks, so its centre is a mean and needn't be a level. Weight in a distant band can pull a mark far out, and the centre too.", "Densities of states are of both spins, and are converged to about 5%, except beside narrow peaks and in dips. Those at the Fermi level are averaged over about 0.1 eV, so beside a steep edge they take in its tail.", "The rest of the states lies in shells that aren't named, such as most elements' outer s, or in no orbital, as between the atoms. Most metals' empty p shells aren't projected on, so their neighbours' counts and shares take in part of that weight."], "caution": "The crystal's structure or ground state is in some doubt; see the notes after the results.", "structure": {"cell": {"a": 3.287, "b": 6.562, "c": 14.621}, "sites": [["Zr", "2m", 0, 0.2324, 0], ["Zr", "2s", 0.5, 0, 0.3781], ["Zr", "2t", 0.5, 0.5, 0.3857], ["Zr", "4u", 0, 0.2571, 0.2388], ["Pd", "2n", 0, 0.2402, 0.5], ["Pd", "2s", 0.5, 0, 0.1335], ["Pd", "2t", 0.5, 0.5, 0.1074]], "relaxed_in": "r²SCAN", "starting_structure": "a calculated one from the Alexandria database"}, "values": {"filled_shells": {"Zr 4d": {"electrons_per_atom": 3.0, "centre_eV": -1.78, "lower_mark_eV": -4.3, "upper_mark_eV": -0.3}, "Pd 4d": {"electrons_per_atom": 9.2, "centre_eV": -3.74, "lower_mark_eV": -4.6, "upper_mark_eV": -2.2}}, "states_at_the_fermi_level_per_eV_per_atom": 0.77, "mean_states_per_eV_per_atom_in_ranges_from_the_fermi_level": {"−1.5 to 0 eV": 0.97, "−0.3 to 0 eV": 0.77, "0 to 0.3 eV": 0.72, "0 to 1.5 eV": 0.95}, "shares_at_the_fermi_level_percent": {"Zr 4d": 72, "Pd 4d": 13, "the rest": 15}, "states_at_the_fermi_level_per_eV_per_atom_of_its_element": {"Zr 4d": 0.89, "Pd 4d": 0.28}}, "ground_state": {"method": "r²SCAN", "program": "our DFT code", "energy_above_hull_meV_per_atom": 33, "magnetic_order": "antiferromagnetic", "kind_of_order_is_decided_in_this_method": false}, "notes_on_the_results": {"notes": ["Within 1.5 eV of the Fermi level the density of states, per eV and atom and averaged over about 0.1 eV, is highest (1.54) at −0.80 eV. It stays above half of that from −1.08 to −0.18 eV. Within 1.5 eV of the Fermi level it is lowest (0.66) at +0.25 eV.", "The remaining notes are on the crystal's structure and ground state.", "The crystal's relaxation began in space group P4/mmm with 8 atoms in the primitive cell, and didn't keep that symmetry.", "The magnetic order is undecided, since the lowest states are too close to rank with confidence. DFT often gives a metal weak moments that the real one lacks, so this one's may not be real.", "Against the structure on which the magnetic orders were first compared, the lowest one's relaxation shifts atoms by up to 0.25 Å."]}, "run_times": {"this_property": ["Our DFT code, r²SCAN single point with density of states (32 atoms, 99 k-points, 500-point k-mesh for the density of states, spin-polarised): 10 min on 16 vCPUs (AMD EPYC)."]}}